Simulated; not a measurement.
{"material": "amorphous AlYO₃ on GaN", "family": "amorphous insulators on GaN and silicon carbide", "design": {"channel": "GaN", "host": "Y", "guest": "Al", "share": 0.5, "nitrogen": 0}, "what": "one cell of amorphous AlYO₃", "formula": "Al22Y22O66", "method": "Quenched from the melt with the learned potential PET-MAD, which also gave the vibrations, and relaxed with its cell in r²SCAN (our DFT code). The gap with vibrations is from one snapshot, so its difference from the gap at rest is noisy. A gap is at Γ. It passes over one filled level for every 20 anions, and up to as many empty ones that are spread over fewer than ten atoms. The optical permittivity is from r²SCAN in VASP.", "check_against_measurements": {"summary": "Barriers for holes were compared with 18 photoemission values from three groups, mostly of simple oxides on GaN. A change of insulator within one group's values was 0.63 eV off, against 1.03 eV for predicting no change, but among the metal oxides alone it was hardly better than predicting no change. Barriers for electrons failed the same check (1.6 eV off, no better than no change), and oxynitrides, the interface's own dipole and the other properties are unchecked.", "properties": {"barrier for holes": {"bar": "missed, with an error in a change of 0.63 eV, where 0.5 was allowed and predicting no change gives 1.03", "least_change_taken_as_resolved": "0.65 eV"}}, "failed": {"barrier for electrons": "an error in a change of 1.63 eV, against a bar of 0.50 and 1.60 for predicting no change"}}, "known_limit": "Against 12 measured cases on GaN and SiC, ten of this method's conduction edges were within about 0.8 eV, as often high as low. MgO's was about 3 eV too low, and that of an oxide of Al and Ti 1.5 eV too high. So a change in the barrier for electrons between insulators was no better than predicting none.", "caveats": ["By our own rule, a cell is partly crystallised if its cations' strongest Bragg peak is over half a perfect crystal's. Glassy ones have 0.15 to 0.4 of it, and some lie between.", "The hybrid's gaps of these glasses can miss those of real films by about 2 eV either way. Silica's is 9.9 eV against a measured 8.9 (Afanas'ev and Stesmans, 2000), and MgO's barriers on GaN are 2.3 eV for holes and 0.1 for electrons, against a measured 1.2 and 2.8 (Supardan and colleagues, 2019)."], "quench_ps": 13.8, "partly_crystallised": false, "density_g_cm3": 3.924, "optical_permittivity_zz": 3.146, "gap_ev": {"r2scan": 4.288, "hse06": 5.331, "dielectric_dependent_pbe0": 6.699, "dielectric_dependent_pbe0_with_vibrations": 6.468}, "cations": {"Al": {"anions_around": 4.136, "median_bond_angstrom": 1.778}, "Y": {"anions_around": 6.318, "median_bond_angstrom": 2.307}}, "largest_force_left_ev_angstrom": 0.017, "structure_from_learned_potential": {"lattice_angstrom": [[11.556, 0.0, 0.0], [0.0, 11.556, 0.0], [0.0, 0.0, 11.556]], "sites_fractional": [["Al", 0.9544, 0.026, 0.2977], ["O", 0.9138, 0.8396, 0.0922], ["O", 0.5616, 0.0526, 0.2955], ["Al", 0.3199, 0.3352, 0.4975], ["O", 0.8862, 0.6306, 0.453], ["O", 0.8755, 0.7119, 0.7324], ["O", 0.8039, 0.3008, 0.8675], ["Y", 0.5458, 0.4494, 0.3024], ["O", 0.5661, 0.2869, 0.1967], ["O", 0.7563, 0.5501, 0.1721], ["O", 0.5354, 0.6189, 0.0894], ["O", 0.3296, 0.2016, 0.1978], ["O", 0.2103, 0.8059, 0.4461], ["O", 0.3942, 0.7066, 0.5032], ["Y", 0.5646, 0.7829, 0.991], ["Al", 0.9574, 0.2931, 0.2543], ["Y", 0.2247, 0.4194, 0.2705], ["O", 0.2836, 0.446, 0.595], ["Al", 0.3574, 0.8485, 0.4255], ["Y", 0.3879, 0.1037, 0.354], ["O", 0.9758, 0.4088, 0.3468], ["Al", 0.434, 0.2894, 0.1268], ["Al", 0.7006, 0.9869, 0.8857], ["O", 0.9669, 0.6556, 0.2467], ["Y", 0.7009, 0.1926, 0.2769], ["O", 0.2724, 0.0366, 0.7224], ["O", 0.6947, 0.9351, 0.0258], ["O", 0.0666, 0.754, 0.6001], ["O", 0.7208, 0.1669, 0.6505], ["Y", 0.1041, 0.122, 0.8026], ["Y", 0.432, 0.4974, 0.9693], ["O", 0.5057, 0.6434, 0.8359], ["O", 0.1323, 0.2842, 0.6937], ["O", 0.6678, 0.3325, 0.4047], ["Al", 0.355, 0.2698, 0.8595], ["Al", 0.0603, 0.4047, 0.0278], ["O", 0.6546, 0.8635, 0.8062], ["Y", 0.72, 0.3477, 0.5865], ["O", 0.3475, 0.9766, 0.5155], ["O", 0.3215, 0.9317, 0.2924], ["O", 0.5337, 0.0232, 0.6543], ["Y", 0.3907, 0.0277, 0.8877], ["Al", 0.5837, 0.1643, 0.7371], ["O", 0.0989, 0.5235, 0.733], ["O", 0.5924, 0.3202, 0.7382], ["Al", 0.9923, 0.5571, 0.3657], ["Al", 0.5418, 0.7155, 0.4793], ["Y", 0.6985, 0.6656, 0.7697], ["Y", 0.7654, 0.6698, 0.3116], ["O", 0.3871, 0.4335, 0.1554], ["Al", 0.7906, 0.9118, 0.1389], ["O", 0.9026, 0.3532, 0.6032], ["O", 0.1575, 0.5071, 0.0935], ["Y", 0.056, 0.7032, 0.7822], ["Al", 0.6369, 0.9068, 0.6573], ["Al", 0.1933, 0.6473, 0.0457], ["O", 0.071, 0.7056, 0.9754], ["Al", 0.3887, 0.0842, 0.6259], ["O", 0.1953, 0.2897, 0.419], ["O", 0.2555, 0.1704, 0.9207], ["O", 0.0957, 0.9013, 0.8119], ["O", 0.1447, 0.5704, 0.3799], ["O", 0.0338, 0.0784, 0.983], ["O", 0.7336, 0.6687, 0.9657], ["O", 0.9513, 0.4936, 0.9688], ["O", 0.4438, 0.2908, 0.9782], ["O", 0.7495, 0.4853, 0.7416], ["O", 0.2683, 0.7312, 0.7158], ["O", 0.2667, 0.973, 0.0445], ["O", 0.0381, 0.2959, 0.9193], ["O", 0.4149, 0.8486, 0.8873], ["O", 0.387, 0.4144, 0.3866], ["Y", 0.2273, 0.6278, 0.544], ["O", 0.6111, 0.607, 0.4002], ["Y", 0.0767, 0.8978, 0.0059], ["Y", 0.941, 0.4104, 0.7838], ["Y", 0.1759, 0.1369, 0.0999], ["O", 0.2192, 0.7637, 0.1463], ["O", 0.624, 0.4482, 0.9604], ["Y", 0.0327, 0.2521, 0.5237], ["Y", 0.1963, 0.8905, 0.6335], ["O", 0.9596, 0.1707, 0.3522], ["O", 0.6296, 0.7639, 0.5952], ["O", 0.6995, 0.8329, 0.2356], ["O", 0.7814, 0.9437, 0.6193], ["O", 0.9513, 0.9015, 0.3898], ["O", 0.5885, 0.0877, 0.8725], ["O", 0.078, 0.3049, 0.1543], ["Al", 0.6826, 0.3843, 0.8394], ["Al", 0.2053, 0.4156, 0.7211], ["O", 0.513, 0.8371, 0.3871], ["O", 0.8398, 0.2698, 0.1625], ["Y", 0.0938, 0.8072, 0.3011], ["O", 0.305, 0.4083, 0.8347], ["Al", 0.3696, 0.7165, 0.8285], ["O", 0.3922, 0.202, 0.5229], ["Al", 0.8361, 0.0716, 0.6852], ["Al", 0.5635, 0.9033, 0.2606], ["Y", 0.8789, 0.1903, 0.99], ["Al", 0.3248, 0.8792, 0.149], ["O", 0.0799, 0.9924, 0.2119], ["O", 0.8263, 0.0385, 0.2124], ["O", 0.3037, 0.6416, 0.9458], ["O", 0.8293, 0.0534, 0.841], ["Al", 0.6678, 0.5581, 0.0511], ["O", 0.9809, 0.1017, 0.6451], ["O", 0.4233, 0.1819, 0.7539], ["Y", 0.9068, 0.6474, 0.0626], ["Y", 0.8923, 0.7928, 0.5587], ["O", 0.4759, 0.8695, 0.1375]]}, "structure_after_r2scan": {"lattice_angstrom": [[11.637, 0.147, 0.016], [0.147, 11.556, 0.136], [0.016, 0.136, 11.348]], "sites_fractional": [["Al", 0.9544, 0.0219, 0.2996], ["O", 0.9045, 0.8424, 0.0832], ["O", 0.5639, 0.051, 0.2902], ["Al", 0.3196, 0.3351, 0.4973], ["O", 0.8866, 0.6245, 0.4579], ["O", 0.8819, 0.6852, 0.7397], ["O", 0.807, 0.3104, 0.8538], ["Y", 0.5379, 0.4547, 0.2951], ["O", 0.5584, 0.2881, 0.1988], ["O", 0.7654, 0.5435, 0.1726], ["O", 0.5407, 0.6045, 0.1022], ["O", 0.3269, 0.2012, 0.197], ["O", 0.2118, 0.8084, 0.4506], ["O", 0.3966, 0.7096, 0.5133], ["Y", 0.5642, 0.7773, 0.9964], ["Al", 0.9569, 0.2932, 0.2469], ["Y", 0.2208, 0.4205, 0.2686], ["O", 0.2912, 0.4481, 0.5943], ["Al", 0.3565, 0.8516, 0.4313], ["Y", 0.3929, 0.1041, 0.3547], ["O", 0.9832, 0.4075, 0.3395], ["Al", 0.4288, 0.2892, 0.1261], ["Al", 0.6996, 0.9864, 0.8919], ["O", 0.964, 0.6568, 0.2478], ["Y", 0.6978, 0.193, 0.2736], ["O", 0.2745, 0.0332, 0.7302], ["O", 0.6835, 0.9332, 0.0346], ["O", 0.065, 0.7559, 0.6029], ["O", 0.7222, 0.1644, 0.65], ["Y", 0.1112, 0.1342, 0.8012], ["Y", 0.4349, 0.4963, 0.9665], ["O", 0.5056, 0.6439, 0.837], ["O", 0.1519, 0.2785, 0.6768], ["O", 0.6694, 0.3339, 0.3986], ["Al", 0.3562, 0.2703, 0.8615], ["Al", 0.064, 0.4083, 0.0139], ["O", 0.6586, 0.864, 0.8096], ["Y", 0.7206, 0.346, 0.5807], ["O", 0.3437, 0.9793, 0.5196], ["O", 0.3212, 0.9379, 0.2942], ["O", 0.5365, 0.025, 0.6505], ["Y", 0.3913, 0.0274, 0.8953], ["Al", 0.5821, 0.1632, 0.7343], ["O", 0.1025, 0.5242, 0.7204], ["O", 0.5889, 0.3181, 0.7332], ["Al", 0.9927, 0.5549, 0.3672], ["Al", 0.5421, 0.7164, 0.4838], ["Y", 0.6961, 0.6665, 0.7705], ["Y", 0.762, 0.6583, 0.316], ["O", 0.3792, 0.4334, 0.1489], ["Al", 0.7861, 0.9117, 0.1443], ["O", 0.9039, 0.3584, 0.5966], ["O", 0.154, 0.5066, 0.0911], ["Y", 0.0635, 0.7001, 0.7888], ["Al", 0.6418, 0.9098, 0.6574], ["Al", 0.1965, 0.6482, 0.053], ["O", 0.0749, 0.7118, 0.9843], ["Al", 0.3877, 0.0833, 0.629], ["O", 0.1969, 0.2914, 0.4172], ["O", 0.258, 0.174, 0.9285], ["O", 0.0876, 0.9003, 0.8102], ["O", 0.1416, 0.5764, 0.3828], ["O", 0.0377, 0.0892, 0.9806], ["O", 0.7302, 0.6656, 0.9675], ["O", 0.9555, 0.5045, 0.9587], ["O", 0.4497, 0.2905, 0.9761], ["O", 0.7347, 0.4881, 0.7272], ["O", 0.2639, 0.7345, 0.7209], ["O", 0.2624, 0.9668, 0.0447], ["O", 0.0393, 0.3087, 0.8981], ["O", 0.4182, 0.8483, 0.8883], ["O", 0.3828, 0.4154, 0.3817], ["Y", 0.2291, 0.6302, 0.5496], ["O", 0.6066, 0.6038, 0.4045], ["Y", 0.0667, 0.9037, 0.0042], ["Y", 0.9284, 0.4399, 0.7696], ["Y", 0.1753, 0.1299, 0.1081], ["O", 0.2275, 0.7546, 0.1602], ["O", 0.6274, 0.4465, 0.9574], ["Y", 0.0348, 0.2538, 0.5193], ["Y", 0.1873, 0.8971, 0.6361], ["O", 0.9687, 0.1683, 0.3462], ["O", 0.6368, 0.7676, 0.594], ["O", 0.6999, 0.8274, 0.2426], ["O", 0.788, 0.9422, 0.6255], ["O", 0.9533, 0.8983, 0.3967], ["O", 0.5872, 0.0869, 0.8734], ["O", 0.0722, 0.3025, 0.1403], ["Al", 0.6778, 0.3842, 0.8312], ["Al", 0.2066, 0.4125, 0.717], ["O", 0.5105, 0.8397, 0.391], ["O", 0.8372, 0.2694, 0.1587], ["Y", 0.0929, 0.797, 0.3075], ["O", 0.3005, 0.4086, 0.8373], ["Al", 0.3698, 0.7203, 0.8304], ["O", 0.3943, 0.2014, 0.5221], ["Al", 0.8401, 0.071, 0.6897], ["Al", 0.5636, 0.9018, 0.2611], ["Y", 0.8842, 0.2018, 0.9815], ["Al", 0.3228, 0.8746, 0.1547], ["O", 0.0749, 0.9816, 0.2086], ["O", 0.8239, 0.0351, 0.2186], ["O", 0.3059, 0.6431, 0.9501], ["O", 0.8274, 0.0539, 0.8493], ["Al", 0.6731, 0.5494, 0.0531], ["O", 0.9828, 0.1056, 0.6483], ["O", 0.4213, 0.1809, 0.7545], ["Y", 0.906, 0.6507, 0.0621], ["Y", 0.892, 0.7863, 0.5624], ["O", 0.4736, 0.8626, 0.1415]]}, "run_times": ["r²SCAN and HSE06 on the channel's crystal in our DFT code (4 atoms): 11 s on 16 vCPUs (Intel Xeon).", "melt, quench and vibrations of the glass with PET-MAD, 6 runs (110 atoms): 1,494 to 2,301 s each on 4 vCPUs (AMD EPYC).", "r²SCAN relaxation of the glass in our DFT code, 6 runs (110 atoms): 90 to 662 s each on 16 vCPUs (AMD EPYC, Intel Xeon).", "levels of the glass in our DFT code, once with HSE06 and twice with dielectric-dependent PBE0, 6 runs (110 atoms): 173 to 328 s each on 16 vCPUs (AMD EPYC, Intel Xeon).", "melt and quench of the insulator on the channel with PET-MAD, 10 runs (292 atoms): 1,172 to 1,667 s each on 16 vCPUs (AMD EPYC).", "r²SCAN relaxation of the stack in our DFT code, 10 runs (382 atoms): 294 to 657 s each on 16 vCPUs (AMD EPYC, Intel Xeon)."]}